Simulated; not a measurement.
{"formula": "Ag2ZnSeBr2", "space_group": "Cmc2_1", "property": "refractive index and optical absorption", "method": {"name": "r²SCAN+rVV10 by independent particles, moved to HSE06's gap, without excitons, local fields, phonons or spin–orbit coupling", "program": "dft", "known_error": "In our tests on 54 crystals with direct gaps over 1.2 eV, it missed the refractive index measured below the gap by 3% on average, while Abbe numbers were about a quarter too high, and absorption near the edge was often only half the measured."}, "notes": ["The onsets share the error of HSE06's gap. In our tests on 80 compounds of Cu or Ag, HSE06 missed the measured gap by 0.35 eV on average, and was usually too narrow.", "The remaining notes are on the crystal's structure and ground state.", "r²SCAN+rVV10 puts Cu's and Ag's filled d levels too high, so such a compound's gap is typically 1 to 2 eV too narrow, and can close."], "structure": {"cell": {"a": 12.058, "b": 7.569, "c": 6.967}, "sites": [["Ag", "8b", 0.1272, 0.1728, 0], ["Zn", "4a", 0, 0.3469, 0.5268], ["Se", "4a", 0, 0.3775, 0.1869], ["Br", "8b", 0.1636, 0.1651, 0.6187]], "relaxed_in": "r²SCAN+rVV10", "starting_structure": "a calculated one from the Alexandria database"}, "values": {"refractive_index_at_long_wavelengths": 2.17, "electronic_permittivity": 4.7, "refractive_index_at_589_nm": 2.29, "refractive_index_at_589_nm_by_polarisation": {"along a": 2.24, "along b": 2.3, "along c": 2.35}, "birefringence_at_long_wavelengths": 0.084, "birefringence_at_589_nm": 0.109, "abbe_number": null, "onset_of_direct_absorption_at_1_per_μm_eV": 2.51, "onset_above_band_gap_eV": 0.23, "onset_of_direct_absorption_at_10_per_μm_eV": 3.83, "direct_absorption_at_589_nm_per_μm": 0, "efficiency_of_an_ideal_solar_cell_0.5_μm_thick_by_direct_absorption_percent": 11.1}, "ground_state": {"method": "r²SCAN+rVV10", "program": "dft", "energy_above_hull_meV_per_atom": 65, "magnetic_order": "none"}, "notes_on_the_results": {"notes": ["Every transition is moved up by 0.76 eV, which makes the least direct gap 2.27 eV, as in HSE06. That is also its band gap.", "The transition across r²SCAN+rVV10's least direct gap, at Γ, is forbidden or nearly so: its Kane energy 2|p|²/m is under 0.01 eV. The first transition at that point whose mean Kane energy is 1 eV or more lies 0.20 eV higher.", "Some polarisation reaches 1 per μm at 2.46 eV, and at 2.69 eV all of them do, a spread of 0.23 eV. By axis, it is first reached at 2.46 eV along a, 2.69 eV along b and 2.51 eV along c.", "Up to 9 eV, the mean ε₂, smoothed by 0.1 eV, has peaks of 5.1 at 5.7 eV and 6.2 at 8.4 eV.", "The mean index rises by 0.1696 from 656 to 486 nm, for an Abbe number of 7.6, which doesn't count, since the crystal absorbs at or near those wavelengths.", "Sunlight (AM1.5G) offers 9.4 mA/cm² above the band gap of 2.27 eV, of which a film 500 nm thick on a mirror, with no reflection at its front, absorbs 6.2. With only the radiative loss of a perfect absorber with that gap, a film's efficiency would be 11.1%."]}, "run_times": {"this_property": ["HSE06 single point with band energies (12 atoms, 36 k-points, bands at 5 k-points): 50 s on 16 vCPUs (Intel Xeon).", "r²SCAN+rVV10 single point with independent-particle optics (12 atoms, 60 k-points, 30-point k-mesh for the optics, 138 bands, k·p interpolation between the k-points): 96 s on 4 vCPUs (Intel Xeon).", "r²SCAN+rVV10 single point with independent-particle optics (12 atoms, 60 k-points, 1 k-point for the optics, 22 empty bands): 53 s on 4 vCPUs (Intel Xeon).", "Together these used 23 vCPU-minutes."]}}